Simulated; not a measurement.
{"formula": "Sr3NiPtO6", "space_group": "R-3c", "property": "band gap", "method": {"name": "HSE06, without phonons or spin–orbit coupling, but for the values that name the coupling", "program": "dft", "known_error": "In our tests on 44 magnetic insulators of 3d metals, HSE06 missed the measured gap, mostly an edge of absorption, by 0.7 eV on average, and was usually too wide."}, "notes": ["The least direct gap is taken within one spin.", "HSE06's band edges were sought on its k-mesh, at points where the ground state's bands lie at or near their edges, and where its own levels pointed to a narrower gap. So a place that symmetry doesn't fix is usually taken from those bands, and is only rough.", "Excitations within a partly filled d shell can absorb light far below this gap.", "That is with the moments along c, and is only an estimate, since a magnet's band edges may be other states in the two methods.", "Coordinates of k are in the reciprocal axes of the conventional cell.", "The remaining notes are on the crystal's structure and ground state.", "r²SCAN+U can choose the wrong magnetic order, or give one to a crystal that really has none."], "caution": "The crystal's structure or ground state is in some doubt; see the notes after the results.", "structure": {"cell": {"a": 9.59, "c": 11.201}, "sites": [["Sr", "18e", 0.3648, 0, 0.25], ["Ni", "6a", 0, 0, 0.25], ["Pt", "6b", 0, 0, 0], ["O", "36f", 0.0258, 0.1744, 0.3852]], "relaxed_in": "r²SCAN+U (U = 2.4 eV on Ni)", "starting_structure": "a calculated one from the Materials Project"}, "values": {"band_gap_eV": 4.19, "gap_type": "between opposite spins", "valence_top_at": "zone-boundary point k = (0.5, 0.5, 0)", "conduction_bottom_at": "near k = (0, 0.14, 1.25)", "least_direct_gap_eV": 4.32, "least_direct_gap_at": "Γ", "band_gap_with_spin_orbit_eV": 4.07, "sizes_of_the_largest_moments_within_atomic_spheres_μB": {"Ni": 1.72}}, "ground_state": {"method": "r²SCAN+U", "program": "dft", "energy_above_hull_meV_per_atom": 0, "band_gap_eV": 2.84, "band_gap_with_spin_orbit_eV": 2.72, "magnetic_order": "ferromagnetic", "kind_of_order_is_decided_in_this_method": false}, "notes_on_the_results": {"notes": ["The valence top is in the majority spin, and the conduction bottom in the other.", "The gap with spin–orbit coupling is HSE06's, less the 0.12 eV that the coupling takes from the gap in r²SCAN+U on this structure.", "The remaining notes are on the crystal's structure and ground state.", "The magnetic order is undecided, since the lowest states are too close to rank with confidence.", "The gap depends on the order: in r²SCAN+U and on the same k-points, another state, with opposed spins and no net moment, has a gap that is 0.13 eV wider."]}, "run_times": {"this_property": ["HSE06 single point with band energies (22 atoms, 3×3×3 k-mesh, bands at 3 k-points, spin-polarised): 3.6 min on 16 vCPUs (AMD EPYC)."]}}